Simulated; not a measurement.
{"step": "CH3C(CH)NCH* → CH2C(CH)NCH* + H*", "face": "CoSi₂(111)", "about": "Part of a network of reactions for the thermal atomic layer deposition of CoSi2 on itself. The slab was cut from the crystal at rev-vdW-DF2's lattice (a = 5.349 Å), and is 10.7 Å thick, with its lowest 50% of atoms held and Si outermost. In rev-vdW-DF2 it had the lowest surface energy of 18 endings of 9 low-index faces that aren't polar, each in its smallest cell, at chemical potentials midway between those of the film's equilibria with its two neighbouring solids. In rev-vdW-DF2's tests of this slab with Cl, CO and an adatom, a finer k-mesh than the energies' moved an energy of adsorption by up to 0.02 eV (1.6%), a wider cell (where the site was the same) by 0.01 eV (1.2%), and more held layers by 0.09 eV (7.5%), where the percentages are of those energies' mean size.", "method": "Plane-wave PAW DFT in our DFT code. rev-vdW-DF2 made the structures and vibrations, from starts that learned potentials proposed, and r²SCAN+rVV10, optB88-vdW and RPBE are single points on those structures. optB88-vdW is close kin to rev-vdW-DF2, so their agreement shows little, and RPBE has no dispersion, so it binds large fragments too weakly. A star marks what is adsorbed. Each fragment is alone in its cell on a clean face, where a film that grows is crowded and rough. Energies are electronic, with no zero-point energy unless they say so. The slab is Co36Si72, with its lowest 54 atoms held, in a cell of 1.12 nm² by 27.5 Å, with a dipole correction. Its k-mesh is 2×2 shifted for structures and 3×3 shifted for energies, which are extrapolated from a Gaussian smearing of 0.2 eV. Each energy had a search for lower electronic states. rev-vdW-DF2's also tested for a magnet, and the other methods have spin only where it found one. Wavenumbers are with the slab held still, so by the reduced mass the stretch of a bond to one of its atoms is too low, by up to about half where that atom is much the lighter. Reactants and products are each at their lowest found, and apart, from runs that aren't among those timed here. Atoms count as bonded within 1.22 times the sum of their covalent radii plus 0.1 Å, and hollows of different stacking aren't told apart.", "search": "The learned potential PET-MAD began 18 scans and 40 guesses with the bonds half made, and refined the lowest, which it also tried at 24 other places. Another learned potential climbed from 32 copies of the lowest tops. DFT tried 3 of the lowest paths, and a lower one may exist. Moves between sites and conformers are taken to be faster than the step. One calculator jumped between all these structures, which is the likely cause of any warning on its trajectory's energy.", "known_errors": ["Against 15 barriers of small molecules on Ru, Rh, Ir and NiAl, derived from measurements (three are those of functionals that match molecular beams, one of them RPBE), the mean absolute error was 0.41 eV (46% of the mean size) in rev-vdW-DF2, 0.50 (55%) in r²SCAN+rVV10, 0.35 (39%) in optB88-vdW and 0.16 (18%) in RPBE. On average rev-vdW-DF2 put the 7 from the gas 0.56 eV (77%) too low, the 5 splittings on the surface 0.29 eV (31%) too low and the 3 recombinations 0.28 eV (22%) too high. In rev-vdW-DF2, 29 differences between them of over 0.2 eV (0.87 on average) were 58% off, and 86% had the right sign. So rev-vdW-DF2 missed our pass mark (0.2 eV and 25%, with differences under 50% off and 85% right in sign). RPBE met it. Trends between faces are barely tested. No measured case had a halogen, a precursor or a large ligand, or was on Mo or a silicide.", "A random 162 steps were searched again on PET-MAD alone, about three times as hard and from another seed. In rev-vdW-DF2 its top was over 0.1 eV lower (about 14% of a typical barrier) in 24, and that much higher in 11. Only 10 of the lower ones were converged saddles that lead to the products, and those were at most 0.5 eV lower.", "As a test of the program alone, VASP made r²SCAN+rVV10 single points on the same structures for 1099 steps of smaller fragments without spin. Its barriers differed from our DFT code's by a mean 0.004 eV (0.6% of their mean size), and by at most 0.03."], "outcome": "The top is a saddle that was converged on DFT's forces, with a negative curvature along its mode. DFT relaxations from its two sides gave the structures before and after it. Those could stop at 0.05 eV/Å, so either may be a shelf and no true minimum.", "top_above_the_reactants_eV": {"rev-vdW-DF2": 1.0, "r²SCAN+rVV10": 0.88, "optB88-vdW": 1.07, "RPBE": 1.21, "range": "0.33 eV, 32% of their mean size (0.19 eV without RPBE)"}, "reaction_energy_eV": {"rev-vdW-DF2": 0.45, "r²SCAN+rVV10": 0.24, "optB88-vdW": 0.45, "RPBE": 0.47, "range": "0.23 eV, 57% of their mean size (0.21 eV without RPBE)", "signs": "agree"}, "rates": {"about": "By transition-state theory, at kT/h over the highest in free energy of the top and the two sides, with no tunnelling, diffusion or count of equivalent paths. Where two fragments meet, a constant is per site, and is to be multiplied by both coverages. The adsorbate's atoms vibrate harmonically on a rigid slab, with imaginary modes and those under 50 cm⁻¹ raised to that, which understates the entropy of what is loosely bound.", "°C": [200, 300, 400], "forward": {"rev-vdW-DF2_zero_point_change_to_the_top_eV": -0.18, "rev-vdW-DF2_prefactor_over_the_top_at_300_°C_per_s": "2.2e+12", "log10_rate_constant_per_s": {"rev-vdW-DF2": [3.5, 5.1, 6.2], "r²SCAN+rVV10": [4.9, 6.2, 7.2], "optB88-vdW": [2.8, 4.5, 5.7], "RPBE": [1.3, 3.3, 4.7], "range": [3.6, 2.9, 2.5], "range_without_RPBE": [2.1, 1.7, 1.5]}}, "backward": {"rev-vdW-DF2_zero_point_change_to_the_top_eV": -0.09, "rev-vdW-DF2_prefactor_over_the_top_at_300_°C_per_s": "6.5e+12", "log10_rate_constant_per_s": {"rev-vdW-DF2": [7.8, 8.7, 9.4], "r²SCAN+rVV10": [6.9, 8.0, 8.7], "optB88-vdW": [7.1, 8.1, 8.9], "RPBE": [5.8, 7.0, 8.0], "range": [2.0, 1.7, 1.4], "range_without_RPBE": [0.9, 0.7, 0.7]}}}, "in_rev-vdW-DF2": {"apart": {"CH3C(CH)NCH*": "C to 1 Co and 1 Si (×2); N to 1 Si", "CH2C(CH)NCH*": "C to 1 Si (×2); C to 1 Co and 1 Si", "H*": "H to 1 Co and 1 Si"}, "along_the_path": {"before": {"eV_against_the_top_on_the_structures_mesh": -0.79, "parting_C7–H9_Å": 1.1, "bonded": "C to 1 Co and 1 Si; N to 1 Co and 1 Si; C to 1 Si"}, "top": {"eV_against_the_top_on_the_structures_mesh": 0.0, "parting_C7–H9_Å": 1.58, "bonded": "C to 1 Co and 1 Si; N to 1 Co and 1 Si; C to 1 Si; H to 1 Co"}, "after": {"eV_against_the_top_on_the_structures_mesh": -0.39, "parting_C7–H9_Å": 2.8, "bonded": "C to 1 Co and 1 Si (×2); N to 1 Co and 1 Si; H to 1 Co and 1 Si"}}, "at_the_top": {"bonds_to_the_slab_Å": {"C1–Si(s)": [1.89], "C1–Co(s)": [2.01], "N3–Si(s)": [1.9], "N3–Co(s)": [2.05], "C5–Si(s)": [1.84], "H9–Co(s)": [1.72]}, "own_bonds_Å": {"C1–N3": 1.41, "N3–C4": 1.46, "C4–C5": 1.42, "C4–C7": 1.39}, "bader_charge_e": -2.12, "bader_charges_e": {"C1": -0.39, "N3": -1.3, "C4": 0.28, "C5": -0.81, "C7": -0.06}, "work_function_eV": {"clean": 5.15, "with_it": 4.43}, "d_band_centre_of_the_bonded_atoms_when_clean_eV": -1.26, "largest_move_of_a_slab_atom_Å": 0.21, "wavenumbers_cm-1": "843i 179 212 249 311 348 373 414 434 556 600 677 699 723 821 835 849 876 970 1055 1115 1130 1204 1246 1373 1500 2970 3033 3083 3122", "structure_Å": "C1 0.00 0.00 1.19; H2 -0.42 0.78 1.84; N3 1.41 0.01 1.19; C4 2.06 1.14 1.84; C5 1.64 2.45 1.47; H6 1.85 3.26 2.17; C7 3.25 0.79 2.46; H8 3.86 1.58 2.91; H9 4.05 0.59 1.11; H10 3.40 -0.22 2.85; Co(s) 0.65 0.37 -0.68; Si(s) -1.23 -0.94 0.11; Si(s) 2.51 -0.93 -0.04; Si(s) 0.52 2.56 0.01; Co(s) 4.39 0.22 -0.54"}}, "run_times": ["a search for a fragment's poses with the learned potential PET-MAD (118 atoms): 1,056 s on 16 vCPUs (AMD EPYC).", "a search for a step's saddles with the learned potential PET-MAD (118 atoms): 1,140 s on 16 vCPUs (AMD EPYC).", "rev-vdW-DF2 search for a saddle and its ends in our DFT code, with the learned potential PET-MAD choosing the steps, 2 runs (118 atoms): 379 to 543 s each on 16 vCPUs (AMD EPYC).", "rev-vdW-DF2 relaxation of a slab in our DFT code (108 atoms): 32 s on 16 vCPUs (AMD EPYC).", "rev-vdW-DF2 single point on a slab in our DFT code, with a search for lower electronic states, 3 runs (108 to 118 atoms): 19 to 292 s each on 16 vCPUs (AMD EPYC).", "r²SCAN+rVV10 single point on a slab in our DFT code, with a search for lower electronic states, 2 runs (108 to 118 atoms): 115 to 230 s each on 16 vCPUs (AMD EPYC).", "optB88-vdW single point on a slab in our DFT code, with a search for lower electronic states, 2 runs (108 to 118 atoms): 45 to 70 s each on 16 vCPUs (AMD EPYC).", "RPBE single point on a slab in our DFT code, with a search for lower electronic states, 2 runs (108 to 118 atoms): 34 to 49 s each on 16 vCPUs (AMD EPYC).", "searches for saddles and their ends with a learned potential, and not DFT (118 atoms): 7 s on one shared H100.", "rev-vdW-DF2 force constants of an adsorbate by finite differences in our DFT code, 2 runs (118 atoms): 399 to 548 s each on 16 vCPUs (AMD EPYC)."]}